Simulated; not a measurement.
{"material": "amorphous Si₅₉Al₂₀Li₁₂Y₉ oxide", "family": "silicate glasses and oxynitrides", "design": {"base": "Si", "second": "Al", "second_percent": 20, "third": "Y", "third_percent": 9, "fourth": "Li", "fourth_percent": 12, "nitrogen": 0}, "nominal_atomic_percent": {"Al": 7.48, "Li": 4.49, "O": 62.62, "Si": 22.06, "Y": 3.36}, "method": "The learned potential PET-MAD-S 1.6 cooled 6 melts of about 100 atoms (starting temperature 4200 to 4500 K) at 120 K/ps, with its pressure corrected to DFT's, to 45% of their starting temperature, and then to 300 K in a few ps. r²SCAN+rVV10 then relaxed each glass's atoms and volume at 0 K. Springs kept the hot anions from pairing. So fast a quench leaves more disorder than a real glass has, and the composition may really crystallise or unmix. VASP then calculated the cells in r²SCAN+rVV10 at one k-point, without spin. A cell counts as relaxed if no force is over 0.15 eV/Å. A learned potential proposes how the ions follow a strain or a field, and directions in which it slides are pinned. That can leave one cell's modulus a fifth too high. The moduli are Voigt's averages, an upper bound. Neighbours are counted within 1.32 times the cation's usual distance to its three nearest anions, and their means are over the cations. The mean bond length averages each kind of bond's median. The formation energy is from the elements' crystals and molecules, whose runs had their own cutoff and k-meshes, with no correction. The electrons' responses are plain r²SCAN's. The spectrum is of independent electrons on a finer mesh, with the empty bands raised by HSE06's shift. Tauc's line is fitted where α is 30,000 to 200,000 per cm, and no gap is given where it ends well below the cells' lowest transitions. The index is at 633 nm, from ε∞ in a finite field, with that spectrum's dispersion.", "check_against_measurements": {"summary": "Against measurements on dense films and bulk glasses of oxides and oxynitrides, this method's mean error, and its root-mean-square error in a change, were: density 1% low and 5% (45 cases); Young's modulus 18% low and 21% (29 cases); index 1% high and 3% (34 cases); dielectric constant κ 3% low and 37% (76 cases); Tauc gap 13% low and 23% (31 cases, and 1 with no value). Over amorphous materials of all sorts, they were 1% high and 2% for 50 bond lengths, and 1% high and 13% for 53 coordination numbers. No formation energy or thermal conductivity was compared.", "properties": {"density": {"bar": "met", "least_change_taken_as_resolved": "12%"}, "Young's modulus": {"bar": "missed, with an error in a change of 21% (23% among films), against a bar of 11% and 64% for predicting no change", "least_change_taken_as_resolved": "26%"}, "refractive index": {"bar": "missed, with an error in a change of 4.1% among films, against a bar of 3.5% and 19% for predicting no change", "least_change_taken_as_resolved": "7%"}, "dielectric constant κ": {"bar": "missed, with an error in a change of 37% (45% among films), against a bar of 15% and 90% for predicting no change", "least_change_taken_as_resolved": "57%"}, "Tauc gap": {"bar": "missed, with an error in a change of 23%, against a bar of 9% and 39% for predicting no change", "least_change_taken_as_resolved": "26%"}, "mean bond length": {"bar": "missed, with an error in a change of 2.7% among films, against a bar of 2% and 22% for predicting no change", "least_change_taken_as_resolved": "4%"}, "mean coordination number": {"bar": "missed, with an error in a change of 13% (15% among films), against a bar of 10% and 69% for predicting no change", "least_change_taken_as_resolved": "17%"}}}, "density_g_per_cm3": {"mean": 2.69, "standard_error": 0.041, "cells": 6}, "youngs_modulus_gpa": {"mean": 79.982, "standard_error": 2.228, "cells": 6}, "refractive_index": {"mean": 1.564, "standard_error": 0.008, "cells": 4}, "static_dielectric_constant": {"mean": 6.093, "standard_error": 0.13, "cells": 4}, "tauc_gap_ev": {"mean": 6.683, "standard_error": 0.127, "cells": 4}, "mean_coordination": {"mean": 4.254, "standard_error": 0.036, "cells": 6}, "mean_bond_length_angstrom": {"mean": 1.798, "standard_error": 0.005, "cells": 6}, "formation_energy_ev_per_atom": {"mean": -3.052, "standard_error": 0.01, "cells": 6}, "reuss_lower_bound_on_youngs_modulus_gpa": 69.473, "neighbours": {"Al": {"O": {"number": 4.2, "median_distance_angstrom": 1.766}}, "Li": {"O": {"number": 3.926, "median_distance_angstrom": 2.049}}, "O": {"Al": {"number": 0.504, "median_distance_angstrom": 1.766}, "Li": {"number": 0.283, "median_distance_angstrom": 2.049}, "Si": {"number": 1.416, "median_distance_angstrom": 1.625}, "Y": {"number": 0.339, "median_distance_angstrom": 2.361}}, "Si": {"O": {"number": 4.023, "median_distance_angstrom": 1.625}}, "Y": {"O": {"number": 6.35, "median_distance_angstrom": 2.361}}}, "spectrum": {"note": "Near and below the gap it includes the defect states that so fast a quench leaves.", "photon_energy_ev": [5.7, 6.2, 6.7, 7.2, 7.7, 8.2, 8.7, 9.2, 9.7], "epsilon_2": [0.005, 0.014, 0.037, 0.103, 0.272, 0.563, 0.891, 1.194, 1.427]}, "notes_on_the_results": {"remarks": ["HSE06's highest filled and lowest empty levels at Γ, which may be a defect's, lie 5.61, 6.09, 5.97, 5.19 eV apart in the cells. It puts the six levels on each side of the gap 1.19 eV further apart, on average, than r²SCAN does.", "Tauc's line is fitted to the cells' mean r²SCAN spectrum of independent electrons, raised by that much, where α is 30,000 to 200,000 cm⁻¹. α first reaches 10,000 cm⁻¹ at 6.85 eV and 100,000 cm⁻¹ at 8.05 eV.", "The cells' own indices are 1.546, 1.553, 1.575, 1.581, and those cells' mean density is 2.691 g/cm³."]}, "run_times": ["melt and quench on the learned potential PET-MAD-S 1.6 (with VASP's single points, to correct its pressure), 6 runs (97 to 102 atoms): 5,626 to 6,113 s each on 4 vCPUs (AMD EPYC).", "r²SCAN+rVV10 relaxation in VASP, 6 runs (97 to 102 atoms): 251 to 597 s each on 16 vCPUs (AMD EPYC, Intel Xeon).", "r²SCAN response to a field in VASP, 4 runs (97 to 102 atoms): 879 to 1,656 s each on 16 vCPUs (AMD EPYC, Intel Xeon).", "r²SCAN+rVV10 force constants in VASP, 4 runs (97 to 102 atoms): 413 to 1,032 s each on 16 vCPUs (AMD EPYC, Intel Xeon).", "r²SCAN+rVV10 elastic constants in VASP, 6 runs (97 to 102 atoms): 747 to 1,016 s each on 16 vCPUs (AMD EPYC).", "HSE06 levels in VASP, 4 runs (97 to 102 atoms): 152 to 181 s each on 16 vCPUs (AMD EPYC, Intel Xeon).", "r²SCAN optical spectrum in VASP, 4 runs (97 to 102 atoms): 478 to 643 s each on 16 vCPUs (AMD EPYC).", "r²SCAN response to a field in VASP (again, by damped steps, as the Born charges had missed their sum rule), 2 runs (97 to 102 atoms): 1,238 to 1,553 s each on 16 vCPUs (Intel Xeon)."]}